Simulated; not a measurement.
{"property": "formation energy and charge levels of a defect in a 2D semiconductor or insulator", "host": "monolayer InSe (GaSe type)", "formula": "InSe", "defect": "Ga on a site of In beside an adatom of H", "symbol": "Ga_In–H_ad", "series": ["Atoms on a site of In, beside an adatom of H, in monolayer InSe, with what is put in changing", "Monolayers with Ga on the site of a cation beside H as an adatom, with the host changing"], "method": "Plane-wave PAW DFT in our DFT code, on a free-standing monolayer that repeats only in its plane, with no symmetry and no vibrations. r²SCAN+rVV10 made 102 rough relaxations in a cell of 36 sites at one k-point, from different sites, remade bonds, random moves and net spins, and from the lowest neutral shapes among 120 relaxations in a learned potential. The search had no starts from the learned potential PET-MAD. In 3,051 other cases its starts gave a neutral form over 0.1 eV (4% of a typical gap) below the other first starts' in 1.0%, and such a form of another defect in 2.4%. That test covered only neutral states. r²SCAN+rVV10 relaxed the lowest few at each charge in the main cell of 144 sites at Γ, and HSE06, which has no dispersion here, relaxed the lowest few of those, and each charge's shape at the next. r²SCAN+rVV10 also tried HSE06's lowest. rev-vdW-DF2 relaxed only r²SCAN+rVV10's lowest, or failing that HSE06's. Each of these three functionals has its own lattice, which is held. Forces were brought under 0.025 eV/Å. The charges from −2 to +2 were tried. The screened hybrid is a single point on HSE06's structure. It is r²SCAN with a share of exact exchange that follows the sheet's calculated screening, from 14% at short range to 100% at long range. Spin–orbit coupling is only in the values that name it, which are single points with any moment along the normal. Each listed charge's lowest state in the main cell was tested by our DFT code's search for lower electronic states. A charged cell is corrected to a lone defect by our own form of the dielectric-slab correction (after Komsa and others, Phys. Rev. X 4, 031044), with r²SCAN+rVV10's static polarisabilities and the far atoms' potentials.", "lab_check_and_known_error": "This kind missed its lab check for levels, sites and ionisation energies, and passed it for the type of doping. The levels were measured by tunnelling in Mo and W dichalcogenides on substrates, while these sheets are free, and are themselves uncertain by 0.1 to 0.35 eV. With spin–orbit shifts added, HSE06's one-electron levels missed 21 measured depths by 0.30 eV on average (14% of the gap, against a mark of 10%), mostly by being shallower, and ordered 87% of clearly different pairs rightly. Its charge transition levels missed 12 by 0.29 eV (15%), the screened hybrid's by 0.27 (14%), and both ordered only 55% rightly. HSE06 had the measured type of doping in 24 of 26 cases, and the site, shape or spin in 10 of 14, some of them measured on thicker crystals, and two hosts' ionisation energies missed by 3% on average. Before doubtful measurements were set aside those were 25 of 29, 10 of 15 and, for three hosts, 6%. No formation energy was checked against a measurement. In r²SCAN+rVV10, and mostly in Mo and W dichalcogenides, a cell about twice as large moved formation energies and levels by 0.02 eV on average (under 1% of the mean energy or gap), though a shallow carrier's can move by 0.2. In that functional VASP repeated 49 formation energies to 0.02 eV on average (0.7% of their mean size), and 99 levels to under 0.01 eV (0.3% of the gap). In 59 cases from across this kind, a search with three times the starts found an HSE06 state that was over 0.1 eV lower (4% of a typical gap) at 10 of 195 charges, by up to 0.85 eV, though at none in a Mo or W dichalcogenide.", "definitions": "A defect counts as named while its guests stay near their sites and no other atom leaves its own by most of a bond. Other defects of the same atoms, such as swaps, weren't searched in full. Charge transition levels are thermodynamic, between the lowest shapes and spins found at each charge, and include the weakly screened energy of charging a sheet in vacuum. Of the band gaps, only the screened hybrid's and G₀W₀'s have that energy too, so a level just beyond another method's edge (a negative depth) can be inside a free sheet's gap. The screened hybrid's depths can be a few tenths of an eV too large, as its gap is mostly wider than G₀W₀'s and lacks spin–orbit coupling. A substrate or a dielectric would narrow the gap, and make donors and acceptors shallower. A carrier spreads over the cell if its mean weight on the outer half of the atoms is over 60% of that on all. A charge that is only such a carrier isn't counted, and a method that doesn't hold a charge has no value for its levels. A defect that is positive at mid-gap acts as a donor, and one that is negative as an acceptor, while a neutral one may still be a deep trap. There two charges are given where a level lies within 0.1 eV, and a neutral defect's spread carrier counts as given up. The screening length is 2π times the in-plane polarisability. One-electron levels are Kohn–Sham eigenvalues above that method's valence band, aligned by the far atoms with no charge correction. They're among the ten bands on either side of the last filled one, less those that spread over the cell. Without spin or spin–orbit coupling each holds two electrons. HSE06's solid reservoirs have r²SCAN+rVV10's cells, which are scaled to its own minimum unless they hold layers, chains or molecules. In a limit that is rich in one of the host's elements, the monolayer sets the other's, and no further compound is considered. A method in which the monolayer is unstable against its elements has no such limits. Heights count from the bent sheet, and nearest atoms are in Å from the defect's middle, with z along the normal. Moments are Hirshfeld's. A small v is a vacancy.", "notes": ["In HSE06 and r²SCAN+rVV10 neutral Ga_In–H_ad is metastable, since the same atoms are lower as another defect, which is described at the end. No barrier between them was calculated, and no other neutral value is of that form.", "Ga_In–H_ad(+1) is counted, in r²SCAN+rVV10 and the runs that start from it, with another shape. There: One Ga lies 0.07 Å sideways from a site of In, with 3 Se at 2.45 (×2) and 2.46 Å and 1 In at 2.63 Å. One H lies 1.01 Å beyond the sheet's outer plane of atoms, in line with a site of Se along the normal, with 1 Se at 1.47 Å. The Ga and the H are 5.56 Å apart.", "At the charge +2, r²SCAN+rVV10 didn't hold a further hole at the defect.", "At the charge -2, r²SCAN+rVV10 didn't hold a further electron at the defect."], "host_values": {"lattice_constants_Å": {"HSE06": [4.039], "r²SCAN+rVV10": [4.007], "rev-vdW-DF2": [4.049]}, "bonds_in_HSE06_Å": {"In–Se": [2.65], "In–In": [2.8]}, "band_gap_eV": {"HSE06": 2.27, "screened hybrid": 3.18, "r²SCAN+rVV10": 2.07, "rev-vdW-DF2": 1.46, "r²SCAN+rVV10 with spin–orbit coupling": 2.05, "G₀W₀ from r²SCAN, on HSE06's structure": 3.02}, "valence_band_from_the_vacuum_eV": {"HSE06": -6.43, "screened hybrid": -6.95, "r²SCAN+rVV10": -6.27, "rev-vdW-DF2": -6.16, "r²SCAN+rVV10 with spin–orbit coupling": -6.24}, "static_screening_length_in_r²SCAN+rVV10_Å": 40.1, "carriers_trapped_by_the_perfect_sheet": {"about": "In the same cells and methods, the sheet with no defect was searched for a pair of holes or of electrons that traps itself, from joined atoms and broken bonds, and in HSE06 for a single carrier, from a few distortions. A positive depth means that they are lower trapped than in the band, and a negative one that the state is metastable. No barrier to trapping was calculated, and none of this was checked against a measurement.", "states": [{"carriers": "a hole", "structure_in_HSE06": "No bond is made or broken. The largest moment is 0.09 μB, on Se.", "transition": "(+1/0)", "above_the_valence_band_eV": {"HSE06": -0.24, "screened hybrid": 0.2}}, {"carriers": "two holes", "structure_in_HSE06": "One In lies 1.09 Å outwards from a site of In, with 3 Se at 2.52 Å. One In lies 1.09 Å outwards from a site of In, with 3 Se at 2.52 Å. Those two sites are 2.80 Å apart, one above the other.", "transition": "(+2/0)", "above_the_valence_band_eV": {"HSE06": -0.41, "screened hybrid": -0.05, "r²SCAN+rVV10": -0.74}}]}, "formation_energy_eV_per_formula_unit": {"HSE06": -1.29, "r²SCAN+rVV10": -1.2, "rev-vdW-DF2": -0.89}}, "formation_energy_when_neutral_eV": {"caution": "Some of these results are doubtful; see the notes after them.", "from solid Ga (Cmce), H₂ gas and solid In (I4/mmm)": {"HSE06": 1.65, "r²SCAN+rVV10": 1.72, "rev-vdW-DF2": 1.43}, "on the two limits": "They are lower bounds, since a guest's own compounds with the host's elements may form first, which can raise them by several eV.", "In-rich, with Ga from solid Ga (Cmce) and H from H₂ gas": {"HSE06": 1.65, "r²SCAN+rVV10": 1.72, "rev-vdW-DF2": 1.43}, "Se-rich, with Ga from solid Ga (Cmce) and H from H₂ gas": {"HSE06": 0.36, "r²SCAN+rVV10": 0.52, "rev-vdW-DF2": 0.54}, "notes_on_the_results": {"caution": ["At the charge 0 the same atoms were 0.4 eV lower as another defect, in HSE06, which isn't counted."]}}, "energy_to_part_it_into_its_two_neutral_defects_eV": {"HSE06": 0.02, "r²SCAN+rVV10": 0.02, "rev-vdW-DF2": 0.02}, "charge_with_the_Fermi_level_at_mid_gap": {"HSE06": "+1", "screened hybrid": "+1", "r²SCAN+rVV10": "+1", "rev-vdW-DF2": "+1"}, "charges_stable_within_the_gap": {"HSE06": [1, -1], "screened hybrid": [1, -1]}, "charge_transition_levels": [{"transition": "(+1/0)", "caution": "Some of these results are doubtful; see the notes after them.", "from_the_vacuum_eV": {"HSE06": -4.63, "screened hybrid": -4.71, "r²SCAN+rVV10": -4.72, "rev-vdW-DF2": -4.87, "r²SCAN+rVV10 with spin–orbit coupling": -4.71}, "above_the_valence_band_eV": {"HSE06": 1.8, "screened hybrid": 2.24, "r²SCAN+rVV10": 1.55, "rev-vdW-DF2": 1.29, "r²SCAN+rVV10 with spin–orbit coupling": 1.53}, "below_the_conduction_band_eV": {"HSE06": 0.46, "screened hybrid": 0.94, "r²SCAN+rVV10": 0.52, "rev-vdW-DF2": 0.17, "r²SCAN+rVV10 with spin–orbit coupling": 0.52}, "notes_on_the_results": {"caution": ["At the charge +1, r²SCAN+rVV10 has another shape or spin than HSE06, and rev-vdW-DF2 starts from that. At the charge 0 the same atoms were 0.4 eV lower as another defect, in HSE06, which isn't counted. In HSE06 the charge 0 is never the lowest (negative U)."]}}, {"transition": "(0/-1)", "caution": "Some of these results are doubtful; see the notes after them.", "from_the_vacuum_eV": {"HSE06": -4.71, "screened hybrid": -4.77, "r²SCAN+rVV10": -4.72, "rev-vdW-DF2": -4.82, "r²SCAN+rVV10 with spin–orbit coupling": -4.71}, "above_the_valence_band_eV": {"HSE06": 1.72, "screened hybrid": 2.17, "r²SCAN+rVV10": 1.55, "rev-vdW-DF2": 1.34, "r²SCAN+rVV10 with spin–orbit coupling": 1.53}, "below_the_conduction_band_eV": {"HSE06": 0.55, "screened hybrid": 1.0, "r²SCAN+rVV10": 0.52, "rev-vdW-DF2": 0.13, "r²SCAN+rVV10 with spin–orbit coupling": 0.52}, "notes_on_the_results": {"caution": ["At the charge 0 the same atoms were 0.4 eV lower as another defect, in HSE06, which isn't counted. At the charge -1 the same atoms were 0.6 eV lower as another defect, in r²SCAN+rVV10's rough search, which isn't counted. In HSE06 the charge 0 is never the lowest (negative U)."]}}, {"transition": "(+1/-1)", "caution": "Some of these results are doubtful; see the notes after them.", "from_the_vacuum_eV": {"HSE06": -4.67, "screened hybrid": -4.74, "r²SCAN+rVV10": -4.72, "rev-vdW-DF2": -4.84, "r²SCAN+rVV10 with spin–orbit coupling": -4.71}, "above_the_valence_band_eV": {"HSE06": 1.76, "screened hybrid": 2.21, "r²SCAN+rVV10": 1.55, "rev-vdW-DF2": 1.31, "r²SCAN+rVV10 with spin–orbit coupling": 1.53}, "below_the_conduction_band_eV": {"HSE06": 0.51, "screened hybrid": 0.97, "r²SCAN+rVV10": 0.52, "rev-vdW-DF2": 0.15, "r²SCAN+rVV10 with spin–orbit coupling": 0.52}, "notes_on_the_results": {"caution": ["At the charge +1, r²SCAN+rVV10 has another shape or spin than HSE06, and rev-vdW-DF2 starts from that. At the charge -1 the same atoms were 0.6 eV lower as another defect, in r²SCAN+rVV10's rough search, which isn't counted."]}}], "agreement_of_the_methods": "HSE06, r²SCAN+rVV10 and rev-vdW-DF2 agree on the sign of the formation energy from the elements, and span 0.29 eV, or 17% of the largest. HSE06, screened hybrid, r²SCAN+rVV10 and rev-vdW-DF2 agree on its charge at mid-gap. From the vacuum, the 4 functionals' (+1/0) levels span 0.24 eV, or 11% of HSE06's gap. From the vacuum, the 4 functionals' (0/-1) levels span 0.11 eV, or 5% of HSE06's gap. From the vacuum, the 4 functionals' (+1/-1) levels span 0.17 eV, or 7% of HSE06's gap.", "states": [{"charge": 1, "method": "HSE06", "net_spin_μB": 0, "structure": "One Ga lies 0.06 Å inwards and 0.29 Å sideways from a site of In, with 3 Se at 2.44 (×2) and 2.62 Å and 1 In at 2.65 Å. One H lies 0.98 Å beyond the sheet's outer plane of atoms, in line with a site of Se along the normal, with 1 Se at 1.47 Å. The Ga and the H are 3.33 Å apart.", "Bader_charges_e": ["Ga +0.72", "H -0.01"], "one_electron_levels_in_the_gap_eV": {"HSE06": [], "r²SCAN+rVV10 with spin–orbit coupling": []}, "charge_correction_eV": 0.69, "nearest_atoms": ["Ga 1.05 0.61 1.27", "H -1.05 -0.61 3.55", "Se -1.10 -0.64 2.08", "Se 0.83 2.68 2.53", "Se 2.74 -0.63 2.53", "In 0.88 0.51 -1.37", "In -3.47 0.62 1.28", "In -1.20 -3.32 1.28", "In 4.88 0.50 1.36", "In 2.87 3.98 1.36", "In -1.22 3.94 1.34", "In 2.81 -3.03 1.34"], "next_states_found": [{"higher_by_eV": {"HSE06": 0.01}, "net_spin_μB": 0, "structure": "One Ga lies 0.07 Å sideways from a site of In, with 3 Se at 2.46 (×2) and 2.48 Å and 1 In at 2.65 Å. One H lies 1.02 Å beyond the sheet's outer plane of atoms, in line with a site of Se along the normal, with 1 Se at 1.47 Å. The Ga and the H are 5.58 Å apart."}]}, {"charge": 0, "method": "HSE06", "net_spin_μB": 1, "structure": "One Ga lies on a site of In, with 3 Se at 2.47 Å and 1 In at 2.65 Å. One H lies 1.25 Å beyond the sheet's outer plane of atoms, leaning from its nearest atom, with 1 Se at 1.50 Å. Of the host's atoms, these have drawn apart: In–Se from 2.65 to 3.23 Å. The Ga and the H are 6.15 Å apart.", "largest_moments_μB": ["In 0.35", "In 0.12", "Se 0.08", "H 0.06", "Se 0.06", "Se 0.06"], "Bader_charges_e": ["Ga +0.76", "H -0.06"], "one_electron_levels_in_the_gap_eV": {"HSE06": ["1.26: up, filled, 58% on In, 36% on Se, 6% on H"], "r²SCAN+rVV10 with spin–orbit coupling": ["1.15: filled", "1.86: empty"]}, "nearest_atoms": ["Ga -1.35 -0.78 1.31", "H 1.35 0.78 -3.99", "Se 2.39 1.38 -3.10", "Se 0.57 -1.85 2.44", "Se -1.31 1.43 2.44", "Se -3.23 -1.87 2.50", "In -1.38 -0.79 -1.34", "Se 0.60 -1.99 -2.67", "Se -1.43 1.51 -2.66", "In 2.66 -0.80 -1.52", "In 0.64 2.70 -1.52", "In -5.36 -0.76 1.35", "In -3.34 -4.26 1.35", "In -3.37 2.70 1.34", "In 0.65 -4.27 1.34", "In 2.68 -0.70 1.28", "In 0.73 2.68 1.28"], "next_states_found": [{"higher_by_eV": {"HSE06": 0.04}, "net_spin_μB": 1, "structure": "One Ga lies 0.05 Å sideways from a site of In, with 3 Se at 2.46 (×2) and 2.48 Å and 1 In at 2.67 Å. One H lies 1.16 Å beyond the sheet's outer plane of atoms, leaning from its nearest atom, with 1 Se at 1.50 Å. Of the host's atoms, these have drawn apart: In–Se from 2.65 to 3.17 Å. The Ga and the H are 5.55 Å apart."}, {"higher_by_eV": {"HSE06": 0.08}, "net_spin_μB": 1, "structure": "One Ga lies 0.06 Å inwards and 0.29 Å sideways from a site of In, with 3 Se at 2.44 (×2) and 2.61 Å and 1 In at 2.65 Å. One H lies 0.98 Å beyond the sheet's outer plane of atoms, in line with a site of Se along the normal, with 1 Se at 1.47 Å. The Ga and the H are 3.32 Å apart."}]}, {"charge": -1, "method": "HSE06", "net_spin_μB": 0, "structure": "One Ga lies 1.82 Å outwards from a site of In, with 1 H at 1.56 Å and 3 Se at 2.47 Å. From it, that site's other neighbours are 1 In at 4.10 Å. One H lies 2.13 Å beyond the sheet's outer plane of atoms, in line with a site of In along the normal, with 1 Ga at 1.56 Å. The Ga and the H are 1.56 Å apart.", "Bader_charges_e": ["Ga +1.15", "H -0.35"], "one_electron_levels_in_the_gap_eV": {"HSE06": ["0.07 (×3): filled, 65% on Se, 34% on In", "0.73: filled, 53% on Se, 46% on In"], "r²SCAN+rVV10 with spin–orbit coupling": ["0.08 (×6): filled", "0.75 (×2): filled"]}, "charge_correction_eV": 0.7, "nearest_atoms": ["Ga 0.00 0.00 3.25", "H 0.00 0.00 4.81", "In 0.00 0.00 -0.85", "Se 2.10 -1.21 2.77", "Se -2.10 -1.21 2.77", "Se 0.00 2.42 2.77", "In -2.00 3.42 1.34", "In 1.96 -3.44 1.34", "In 2.00 3.42 1.35", "In 3.96 0.02 1.34", "In -3.97 0.02 1.34", "In -1.96 -3.44 1.34"], "next_states_found": [{"higher_by_eV": {"HSE06": 0.36}, "net_spin_μB": 0, "structure": "One Ga lies on a site of In, with 3 Se at 2.47 (×2) and 2.49 Å and 1 In at 2.65 Å. One H lies 1.44 Å beyond the sheet's outer plane of atoms, leaning from its nearest atom, with 1 Se at 1.50 Å. Of the host's atoms, these have drawn apart: In–Se from 2.65 to 3.24 Å. The sheet bends by 0.2 Å across the cell. The Ga and the H are 6.14 Å apart."}]}], "lowest_neutral_shapes_of_the_search": [{"method": "r²SCAN+rVV10, roughly, in the small cell", "above_the_lowest_eV": 0.0, "net_spin_μB": 1, "structure": "One Ga lies 0.07 Å sideways from a site of In, with 3 Se at 2.46 (×2) and 2.48 Å and 1 In at 2.65 Å. One H lies 1.14 Å beyond the sheet's outer plane of atoms, leaning from its nearest atom, with 1 Se at 1.52 Å. The Ga and the H are 5.51 Å apart."}, {"method": "r²SCAN+rVV10, roughly, in the small cell", "above_the_lowest_eV": 0.0, "net_spin_μB": 1, "structure": "One Ga lies 0.10 Å sideways from a site of In, with 3 Se at 2.46 (×2) and 2.52 Å and 1 In at 2.64 Å. One H lies 1.11 Å beyond the sheet's outer plane of atoms, leaning from its nearest atom, with 1 Se at 1.52 Å. The Ga and the H are 2.94 Å apart."}, {"method": "r²SCAN+rVV10, roughly, in the small cell", "above_the_lowest_eV": 0.07, "net_spin_μB": 1, "structure": "One Ga lies on a site of In, with 3 Se at 2.47 Å and 1 In at 2.63 Å. One H lies 1.31 Å beyond the sheet's outer plane of atoms, leaning from its nearest atom, with 1 Se at 1.51 Å. The Ga and the H are 6.23 Å apart."}, {"method": "r²SCAN+rVV10, roughly, in the small cell", "above_the_lowest_eV": 0.12, "net_spin_μB": 1, "structure": "One Ga lies 0.08 Å inwards and 0.05 Å sideways from a site of In, with 2 Se at 2.50 Å and 1 In at 2.66 Å. From it, that site's other neighbours are 1 Se at 2.99 Å. One H lies 1.22 Å beyond the sheet's outer plane of atoms, leaning from its nearest atom, with 1 Se at 1.51 Å. The Ga and the H are 4.48 Å apart."}], "the_same_neutral_atoms_as_another_defect": {"lower_by_eV": {"HSE06": 0.38, "r²SCAN+rVV10": 0.37}, "method": "HSE06", "net_spin_μB": 1, "structure": "One Ga lies 0.53 Å outwards from a site of In, with 1 H at 1.63 Å and 3 Se at 2.46 Å. From it, that site's other neighbours are 1 In at 3.74 Å. One H lies 1.09 Å inwards from a site of In, with 1 Ga at 1.63 Å. The Ga and the H are 1.62 Å apart."}, "run_times": ["r²SCAN+rVV10 single point in our DFT code (36 atoms): 12 s on 4 vCPUs (AMD EPYC).", "r²SCAN+rVV10 rough relaxations of the search, up to eight in turn, in our DFT code, 17 runs (37 atoms): 151 to 3,670 s each on 4 vCPUs (AMD EPYC 9755).", "relaxations with a learned potential, and not DFT (37 atoms): 5 s on one shared H100.", "r²SCAN+rVV10 single point in our DFT code, 4 runs (144 to 145 atoms): 93 to 287 s each on 16 vCPUs (AMD EPYC, AMD EPYC 9755, Intel Xeon Platinum 8488C).", "r²SCAN+rVV10 relaxation in our DFT code, in which at least one calculation stopped for want of memory, 8 runs (145 atoms): 183 to 292 s each on 16 vCPUs (AMD EPYC 9755, Intel Xeon 6975P-C, Intel Xeon Platinum 8488C).", "r²SCAN+rVV10 relaxation in our DFT code, 8 runs (145 atoms): 20 to 36 s each on one H100.", "r²SCAN+rVV10 relaxation in our DFT code, 5 runs (145 atoms): 272 to 769 s each on 16 vCPUs (AMD EPYC 9755).", "HSE06 single point in our DFT code (144 atoms): 19 s on one H100.", "HSE06 relaxation in our DFT code, 11 runs (145 atoms): 20 to 40 s each on one H100.", "r²SCAN+rVV10 search for a lower electronic state in our DFT code, in which at least one calculation stopped for want of memory, 6 runs (145 atoms): 196 to 448 s each on 16 vCPUs (AMD EPYC 9755).", "r²SCAN+rVV10 search for a lower electronic state in our DFT code, 6 runs (145 atoms): 23 to 29 s each on one H100.", "HSE06 search for a lower electronic state in our DFT code, 6 runs (145 atoms): 72 to 94 s each on one H100.", "screened hybrid single point in our DFT code (144 atoms): 60 s on one H200.", "screened hybrid single point with a search for a lower electronic state in our DFT code, 3 runs (145 atoms): 95 to 250 s each on one H100.", "rev-vdW-DF2 single point in our DFT code (144 atoms): 96 s on 16 vCPUs (AMD EPYC).", "rev-vdW-DF2 relaxation with a search for a lower electronic state in our DFT code, 3 runs (145 atoms): 288 to 1,093 s each on 16 vCPUs (AMD EPYC 9755).", "r²SCAN+rVV10 spin–orbit single point in our DFT code (144 atoms): 19 s on one H200.", "r²SCAN+rVV10 spin–orbit single point with a search for a lower electronic state in our DFT code, 3 runs (145 atoms): 23 to 67 s each on one H100.", "r²SCAN+rVV10 single point in our DFT code, in which at least one calculation stopped for want of memory (145 atoms): 258 s on 16 vCPUs (AMD EPYC 9755).", "r²SCAN+rVV10 single point in our DFT code (145 atoms): 15 s on one H100."]}